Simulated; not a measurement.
{"material": "amorphous Hf₀.₅In₀.₅O₁.₅N₀.₁₇ on 4H-SiC", "family": "amorphous insulators on GaN and silicon carbide", "design": {"channel": "4H-SiC", "host": "Hf", "guest": "In", "share": 0.5, "nitrogen": 0.1}, "what": "band alignment of amorphous Hf₀.₅In₀.₅O₁.₅N₀.₁₇ on 4H-SiC(0001)", "method": "The line-up is the mean of 10 stacks in r²SCAN, and the insulator's edges are the median of 6 vibrating cells in dielectric-dependent PBE0. All were quenched with the learned potential PET-MAD. The channel's edges are HSE06's, with spin–orbit coupling. The code is our DFT code, but for the channel's lattice and spin–orbit shift and the permittivity, which are VASP's. The interfaces are abrupt, with no interlayer. A stack has a gap if r²SCAN gives it over 0.3 eV at its one k-point. The others are averaged in, and the barriers are unsound if they are the majority. The optical permittivity is from r²SCAN in VASP.", "check_against_measurements": {"summary": "Barriers for holes were compared with 18 photoemission values from three groups, mostly of simple oxides on GaN. A change of insulator within one group's values was 0.63 eV off, against 1.03 eV for predicting no change, but among the metal oxides alone it was hardly better than predicting no change. Barriers for electrons failed the same check (1.6 eV off, no better than no change), and oxynitrides, the interface's own dipole and the other properties are unchecked.", "properties": {"barrier for holes": {"bar": "missed, with an error in a change of 0.63 eV, where 0.5 was allowed and predicting no change gives 1.03", "least_change_taken_as_resolved": "0.65 eV"}}, "failed": {"barrier for electrons": "an error in a change of 1.63 eV, against a bar of 0.50 and 1.60 for predicting no change"}}, "known_limit": "Against 12 measured cases on GaN and SiC, ten of this method's conduction edges were within about 0.8 eV, as often high as low. MgO's was about 3 eV too low, and that of an oxide of Al and Ti 1.5 eV too high. So a change in the barrier for electrons between insulators was no better than predicting none.", "caveats": ["By our own rule, a cell is partly crystallised if its cations' strongest Bragg peak is over half a perfect crystal's. Glassy ones have 0.15 to 0.4 of it, and some lie between.", "The hybrid's gaps of these glasses can miss those of real films by about 2 eV either way. Silica's is 9.9 eV against a measured 8.9 (Afanas'ev and Stesmans, 2000), and MgO's barriers on GaN are 2.3 eV for holes and 0.1 for electrons, against a measured 1.2 and 2.8 (Supardan and colleagues, 2019)."], "against_photoemission": "This very pair wasn't compared. In the check's Al₂Hf₂O₇ on 4H-SiC, the insulator's conduction edge over the channel's valence edge is 0.24 eV below one group's measured value, and the barrier for holes is 1.01 eV above one group's measured value. In the check's HfO₂ on 4H-SiC, the insulator's conduction edge over the channel's valence edge is 0.23 eV above one group's measured value, and the barrier for holes is 0.57 eV above one group's measured value. Nitrogen moves the valence edge, and this design may miss by another amount.", "percent_of_stacks_with_a_gap": 80.0, "channel_gap_ev": 3.137, "values": {"electron_barrier_ev": -1.034, "hole_barrier_ev": 1.502, "insulator_gap_ev": 3.605, "density_g_cm3": 7.839, "optical_permittivity": 4.415}, "standard_errors_of_sampling": {"electron_barrier_ev": 0.074, "hole_barrier_ev": 0.08, "insulator_gap_ev": 0.069, "density_g_cm3": 0.101, "optical_permittivity": 0.048}, "partly_crystallised_but_counted_with_the_rest": {"stacks": "1 of 10", "cells_of_the_glass": "0 of 6"}, "definitions": "The barrier for holes is the channel's valence edge less the insulator's, and that for electrons is the insulator's conduction edge less the channel's. By our own rule, the glass's valence edge passes over one filled level for every 20 anions, which in oxides usually puts it 0.2 to 0.7 eV under the highest, and with nitrogen can put it further. Its conduction edge passes over up to as many empty levels that are spread over fewer than ten atoms.", "run_times": ["r²SCAN and HSE06 on the channel's crystal in our DFT code (8 atoms): 8 s on 16 vCPUs (Intel Xeon).", "melt, quench and vibrations of the glass with PET-MAD, 6 runs (112 atoms): 1,562 to 2,369 s each on 4 vCPUs (AMD EPYC, Intel Xeon).", "r²SCAN relaxation of the glass in our DFT code, 6 runs (112 atoms): 341 to 787 s each on 16 vCPUs (Intel Xeon).", "levels of the glass in our DFT code, once with HSE06 and twice with dielectric-dependent PBE0, 6 runs (112 atoms): 690 to 1,390 s each on 16 vCPUs (Intel Xeon).", "melt and quench of the insulator on the channel with PET-MAD, 10 runs (281 atoms): 722 to 1,488 s each on 16 vCPUs (AMD EPYC, Intel Xeon).", "r²SCAN relaxation of the stack in our DFT code, 10 runs (377 atoms): 362 to 804 s each on 16 vCPUs (Intel Xeon)."]}